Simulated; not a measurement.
{"material": "AlN with In on 8.33% of the cation sites and La on 8.33% of the cation sites, stress-free", "series": ["AlN with 4 X on cation sites and 4 La on cation sites, in a cell of 48 formula units, stress-free: the element X changes", "AlN with 4 In on cation sites and 4 X on cation sites, in a cell of 48 formula units, stress-free: the element X changes", "AlN with n In on cation sites and n La on cation sites, in a cell of 48 formula units, stress-free: the number n changes"], "method": "Plane-wave PAW DFT in our DFT code, with static nuclei, in a neutral periodic cell of 48 formula units, Al40In4La4N48. Structures were searched with the learned potential PET-MAD, which also proposed the steps, and relaxed on r²SCAN+rVV10's forces at the k-point (¼, ¼, ¼). Values in r²SCAN, PBEsol and LDA are each relaxed again in that functional, on its own lattice, and HSE06's are single points on the r²SCAN+rVV10 structures. Energies, gaps and charges are taken on four k-points that include Γ, after a search for lower electronic states, which also tries spin in the main method, and in the others if the gap is narrow. A gap is between the last filled and the first empty level there, a defect's included. The smooth cutoff is centred at 570 eV, or 510 eV in HSE06. The cell's size and c/a are free, and it keeps its hexagonal or cubic shape. The cations are in one fixed quasi-random arrangement. Coordinations are Hoppe's effective ones, with their weighted bond lengths. The layered structure is the wurtzite's own cell, relaxed with each column's mean buckling held at zero, so it needn't be a minimum. Rock salt and zinc blende have a quasi-random arrangement of their own. Two cells' levels are lined up by the mean electrostatic potential at their N atoms. There is no vibrational, surface or interface energy.", "known_errors": ["The checks against measurements give mean differences, for r²SCAN+rVV10 unless another method is named. Our marks were set beforehand. A value's is in brackets, and changes between compositions or stresses have to be within 50% of their size, with 80% going the right way.", "The lattice constant a, against AlScN and GaScN films: 0.8% off on 13 values (mark 1%); the changes are 31% off; 9 of 9 go the right way. This met our marks.", "The ratio c/a, against AlScN, AlBN, GaScN and ZnMgO films: 0.9% off on 20 values (mark 1.5%); the changes are 33% off; 12 of 12 go the right way. This met our marks.", "The HSE06 gap, against AlScN, AlBN, AlYN and ZnMgO films: 12% off on 13 values (mark 10%); the changes are 39% off; 7 of 8 go the right way. This missed our marks.", "The dopant's share past which rock salt is lower than wurtzite, against where it first appears in films: 33% off on 4 values (mark 25%). This missed our marks. It's 49% against 35 to 40% in AlScN, 37% against 58% in ZnMgO, and 19% against 30% in AlCrN.", "Other dopants weren't checked, nor the effects of vacancies or strain.", "VASP's r²SCAN+rVV10 differs by 1% on 7 energies (of 339 meV per formula unit on average).", "In undoped crystals, on 33 energies (of 350 meV per formula unit on average), the differences from the RPA are 3% for r²SCAN+rVV10, 5% for r²SCAN, 9% for PBEsol, 6% for LDA and 4% for HSE06.", "A doped cell's stress-free phases are searched twice, the second time harder. So a lower form may remain.", "Another quasi-random arrangement of the dopants changed 36 energies between phases by 5% on average, and 27 meV per formula unit at most."], "energy_over_the_wurtzite_phase_meV_per_formula_unit": {"layered hexagonal (held flat)": {"r²SCAN+rVV10": 310.8, "r²SCAN": 318.3, "PBEsol": 266.4, "LDA": 271.3, "HSE06": 306.5, "methods_agree_on_the_sign": "yes"}, "rock salt": {"r²SCAN+rVV10": 504.5, "r²SCAN": 539.7, "PBEsol": 405.3, "LDA": 405.9, "HSE06": 507.3, "methods_agree_on_the_sign": "yes"}, "zinc blende": {"r²SCAN+rVV10": 46.4, "r²SCAN": 46.6, "PBEsol": 43.3, "LDA": 43.8, "HSE06": 50.0, "methods_agree_on_the_sign": "yes"}}, "lowest_of_these": {"r²SCAN+rVV10": "wurtzite", "r²SCAN": "wurtzite", "PBEsol": "wurtzite", "LDA": "wurtzite", "HSE06": "wurtzite"}, "changes": {"from": "AlN, stress-free", "the layered hexagonal (held flat) phase's energy over the wurtzite phase's, in meV per formula unit": {"r²SCAN+rVV10": 93.4, "r²SCAN": 90.9, "PBEsol": 81.7, "LDA": 90.1, "HSE06": 90.6, "methods_agree_on_the_sign": "yes"}, "the rock salt phase's energy over the wurtzite phase's, in meV per formula unit": {"r²SCAN+rVV10": 203.6, "r²SCAN": 197.5, "PBEsol": 196.6, "LDA": 211.9, "HSE06": 216.9, "methods_agree_on_the_sign": "yes"}, "the zinc blende phase's energy over the wurtzite phase's, in meV per formula unit": {"r²SCAN+rVV10": -1.5, "r²SCAN": -1.7, "PBEsol": -1.2, "LDA": -1.3, "HSE06": -2.3, "methods_agree_on_the_sign": "too close to tell"}, "the wurtzite phase's gap, in eV": {"r²SCAN+rVV10": -2.18, "r²SCAN": -2.18, "PBEsol": -1.97, "LDA": -2.15, "HSE06": -2.11, "methods_agree_on_the_sign": "yes"}, "the wurtzite phase's last filled and first empty levels, in eV": {"HSE06": [0.92, -1.2]}}, "phases": {"wurtzite": {"search": "PET-MAD relaxed 51 starts, of which 51 kept this phase, and r²SCAN+rVV10 refined 2.", "r²SCAN+rVV10": {"a_A": 3.209, "c_A": 5.141, "c_over_a": 1.602, "mean_u": 0.3821, "least_and_most_buckling_of_a_column_A": [0.26, 0.73], "volume_per_cation_site_A3": 22.93, "by_element": {"Al": {"coordination": 4.0, "bond_A": 1.907, "bader_charge_e": 2.49}, "In": {"coordination": 4.0, "bond_A": 2.133, "bader_charge_e": 1.54}, "La": {"coordination": 4.0, "bond_A": 2.31, "bader_charge_e": 1.79}, "N": {"coordination": 3.6, "bond_A": 1.921, "bader_charge_e": -2.35}}}, "r²SCAN": {"a_A": 3.214, "c_A": 5.15}, "PBEsol": {"a_A": 3.215, "c_A": 5.145}, "LDA": {"a_A": 3.19, "c_A": 5.105}, "gap_eV": {"r²SCAN+rVV10": 2.71, "r²SCAN": 2.72, "PBEsol": 2.14, "LDA": 2.27, "HSE06": 3.52}}, "layered hexagonal (held flat)": {"r²SCAN+rVV10": {"a_A": 3.393, "c_A": 4.434, "c_over_a": 1.307, "mean_u": 0.5, "least_and_most_buckling_of_a_column_A": [0.0, 0.0], "volume_per_cation_site_A3": 22.1, "by_element": {"Al": {"coordination": 4.1, "bond_A": 1.944, "bader_charge_e": 2.5}, "In": {"coordination": 4.8, "bond_A": 2.164, "bader_charge_e": 1.63}, "La": {"coordination": 4.7, "bond_A": 2.327, "bader_charge_e": 1.78}, "N": {"coordination": 3.8, "bond_A": 1.958, "bader_charge_e": -2.37}}}, "r²SCAN": {"a_A": 3.396, "c_A": 4.45}, "PBEsol": {"a_A": 3.407, "c_A": 4.407}, "LDA": {"a_A": 3.382, "c_A": 4.365}, "gap_eV": {"r²SCAN+rVV10": 2.52, "r²SCAN": 2.53, "PBEsol": 2.03, "LDA": 2.19, "HSE06": 3.24}, "last_filled_and_first_empty_levels'_shifts_from_the_wurtzite_phase_eV": {"HSE06": [0.43, 0.15]}}, "rock salt": {"search": "PET-MAD relaxed 59 starts, of which 59 kept this phase, and r²SCAN+rVV10 refined 3.", "r²SCAN+rVV10": {"a_A": 4.274, "volume_per_cation_site_A3": 19.52, "by_element": {"Al": {"coordination": 5.1, "bond_A": 2.021, "bader_charge_e": 2.51}, "La": {"coordination": 5.8, "bond_A": 2.397, "bader_charge_e": 1.8}, "In": {"coordination": 5.6, "bond_A": 2.234, "bader_charge_e": 1.66}, "N": {"coordination": 4.8, "bond_A": 2.038, "bader_charge_e": -2.38}}}, "r²SCAN": {"a_A": 4.29}, "PBEsol": {"a_A": 4.262}, "LDA": {"a_A": 4.227}, "gap_eV": {"r²SCAN+rVV10": 2.94, "r²SCAN": 2.93, "PBEsol": 2.53, "LDA": 2.52, "HSE06": 3.64}, "last_filled_and_first_empty_levels'_shifts_from_the_wurtzite_phase_eV": {"HSE06": [0.11, 0.23]}}, "zinc blende": {"search": "PET-MAD relaxed 51 starts, of which 51 kept this phase, and r²SCAN+rVV10 refined 2.", "r²SCAN+rVV10": {"a_A": 4.512, "volume_per_cation_site_A3": 22.96, "by_element": {"Al": {"coordination": 4.0, "bond_A": 1.908, "bader_charge_e": 2.48}, "La": {"coordination": 4.0, "bond_A": 2.31, "bader_charge_e": 1.79}, "In": {"coordination": 4.0, "bond_A": 2.136, "bader_charge_e": 1.48}, "N": {"coordination": 3.6, "bond_A": 1.921, "bader_charge_e": -2.34}}}, "r²SCAN": {"a_A": 4.519}, "PBEsol": {"a_A": 4.519}, "LDA": {"a_A": 4.483}, "gap_eV": {"r²SCAN+rVV10": 2.71, "r²SCAN": 2.72, "PBEsol": 2.16, "LDA": 2.29, "HSE06": 3.52}, "last_filled_and_first_empty_levels'_shifts_from_the_wurtzite_phase_eV": {"HSE06": [-0.25, -0.24]}}}, "r²SCAN+rVV10_structure_of_the_wurtzite_phase": {"cell_A": [[9.628, 0.0, 0.0], [0.0, 11.118, 0.0], [0.0, 0.0, 10.283]], "fractional_positions": {"Al": "0.0018 0.0010 0.9987; 0.1623 0.2455 0.9978; 0.9962 0.1593 0.2460; 0.1627 0.4051 0.2393; 0.9931 0.0003 0.4993; 0.1531 0.2482 0.4944; 0.9991 0.1649 0.7492; 0.1584 0.4092 0.7591; 0.0089 0.5056 0.9939; 0.1587 0.7567 0.9987; 0.0061 0.6790 0.2447; 0.1599 0.9278 0.2454; 0.9960 0.5001 0.5116; 0.1564 0.7622 0.5062; 0.9976 0.6694 0.7523; 0.1592 0.9235 0.7537; 0.3287 0.0020 0.9996; 0.5001 0.2459 0.0023; 0.3287 0.1724 0.2439; 0.5080 0.3949 0.2395; 0.5112 0.2434 0.4909; 0.3295 0.1642 0.7499; 0.3304 0.4855 0.0044; 0.4971 0.7566 0.9900; 0.4980 0.9303 0.2504; 0.5061 0.7604 0.5210; 0.5003 0.9247 0.7519; 0.8341 0.2473 0.9912; 0.6713 0.1568 0.2521; 0.6748 0.9971 0.4990; 0.8335 0.2466 0.5122; 0.6682 0.1624 0.7455; 0.8399 0.4163 0.7513; 0.6650 0.4988 0.9909; 0.8426 0.7523 0.9928; 0.8432 0.9197 0.2516; 0.6756 0.4979 0.5208; 0.8359 0.7490 0.5126; 0.6735 0.6726 0.7532; 0.8379 0.9176 0.7470", "In": "0.3309 0.0042 0.4957; 0.5031 0.4032 0.7548; 0.3262 0.6734 0.7540; 0.6690 0.9997 0.0011", "La": "0.3258 0.6648 0.2411; 0.3337 0.4912 0.4904; 0.8436 0.4131 0.2553; 0.6644 0.6776 0.2532", "N": "0.9987 0.0034 0.1856; 0.1556 0.2426 0.1840; 0.9917 0.1628 0.4375; 0.1251 0.4031 0.4216; 0.9982 0.0041 0.6861; 0.1632 0.2480 0.6861; 0.0002 0.1640 0.9347; 0.1633 0.4089 0.9425; 0.0381 0.5239 0.1744; 0.1460 0.7752 0.1788; 0.9983 0.6648 0.4395; 0.1460 0.9174 0.4306; 0.0051 0.5029 0.6980; 0.1436 0.7655 0.6903; 0.0030 0.6678 0.9344; 0.1654 0.9206 0.9395; 0.3288 0.0081 0.1929; 0.5061 0.2316 0.1879; 0.3304 0.1914 0.4296; 0.5437 0.4015 0.4263; 0.3284 0.9996 0.7033; 0.4990 0.2264 0.6761; 0.3317 0.1681 0.9396; 0.4984 0.4105 0.9564; 0.3366 0.4560 0.1905; 0.4935 0.7868 0.1652; 0.3330 0.7008 0.4755; 0.5178 0.9133 0.4363; 0.3160 0.4892 0.7102; 0.5154 0.7630 0.7035; 0.3279 0.6612 0.9696; 0.4831 0.9177 0.9319; 0.6724 0.9950 0.2088; 0.8313 0.2213 0.1743; 0.6758 0.1609 0.4408; 0.8351 0.4142 0.4843; 0.6710 0.9986 0.6895; 0.8339 0.2473 0.6973; 0.6642 0.1809 0.9283; 0.8399 0.4178 0.9445; 0.6451 0.4891 0.1683; 0.8585 0.7658 0.1756; 0.6660 0.6645 0.4830; 0.8353 0.9101 0.4419; 0.6798 0.5066 0.7050; 0.8377 0.7528 0.6963; 0.6689 0.6706 0.9438; 0.8506 0.9124 0.9302"}}, "run_times": ["one phase's search with PET-MAD, and its r²SCAN+rVV10 relaxations in our DFT code, 6 runs (96 atoms): 119 to 1,017 s each on 8 vCPUs (AMD EPYC, AMD EPYC 9755, Intel Xeon).", "one route's r²SCAN+rVV10 relaxations and elastic bands in our DFT code, with starts and steps from PET-MAD (96 atoms): 597 s on 8 vCPUs (AMD EPYC 9755).", "r²SCAN+rVV10 single points in our DFT code, with a search for lower electronic states and Bader charges (96 atoms): 640 s on 8 vCPUs (AMD EPYC 9755).", "the phases, bands and saddle relaxed again in r²SCAN, in our DFT code, with steps from PET-MAD (96 atoms): 796 s on 8 vCPUs (Intel Xeon Platinum 8488C).", "r²SCAN single points in our DFT code, with a search for lower electronic states (96 atoms): 126 s on 8 vCPUs (AMD EPYC 9755).", "the phases, bands and saddle relaxed again in PBEsol, in our DFT code, with steps from PET-MAD (96 atoms): 450 s on 8 vCPUs (AMD EPYC 9755).", "PBEsol single points in our DFT code, with a search for lower electronic states (96 atoms): 79 s on 8 vCPUs (AMD EPYC 9755).", "the phases, bands and saddle relaxed again in LDA, in our DFT code, with steps from PET-MAD (96 atoms): 426 s on 8 vCPUs (Intel Xeon 6975P-C).", "LDA single points in our DFT code, with a search for lower electronic states (96 atoms): 74 s on 8 vCPUs (AMD EPYC 9755).", "HSE06 single points in our DFT code, with a search for lower electronic states (96 atoms): 36 s on one H100."]}